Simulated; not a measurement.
{"title": "Selective deposition: a molecule's loss from a full layer of BuPO₃H₂ [butylphosphonic acid] on amorphous HfO₂ with 6.7 OH per nm², by heat", "notation": "A star marks what is bound to the surface. Where an atom or a bond is called the face's, it may be the layer's.", "scope": "Only a few sorts of loss were searched, and “the by-product” is whatever leaves the layer. The molecule's going back as it came isn't among them. A step that takes a proton of the face's was tried only for a molecule with one nearby. No other isomer of what leaves was searched.", "series": [{"series": "Selective deposition: a molecule's loss from a layer of BuPO₃H₂ [butylphosphonic acid] on each surface, by heat", "what_changes": "the surface"}, {"series": "Selective deposition: a molecule's loss from a layer of each inhibitor on amorphous HfO₂ with 6.7 OH per nm², by heat", "what_changes": "the inhibitor"}], "method": {"slab": "The slab was cut from a glass that the learned potential PET-MAD-S 1.6 quenched from the melt, and that r²SCAN+rVV10 relaxed to zero stress. Its lower part is held, and carries three split water molecules. That potential placed the water, and annealed the slab, and r²SCAN+rVV10 then chose among several forms. It carries a layer of PC₄H₁₀O₃ from BuPO₃H₂, held by O–Hf bonds, in place of some of the face's OH (BuPO₃H₂ + OH* → PC₄H₁₀O₃* + H₂O), with 4 in the cell, or 3.3 per nm². Learned potentials proposed that packing, and it's full by our own criterion. For each sort of loss up to three molecules were tried, from the half that the potential finds better held (or the nearest pairs, for a disulfide), and the easiest is given. A weaker one may go sooner, and the last ones later. For this record DFT relaxed all but the 49 held atoms of the slab's 169 (Hf₂₈P₄C₁₆H₅₀O₇₁), in a periodic cell of 11.05 by 10.82 Å at 92° (1.19 nm²) that is 35 Å high.", "dft": "Plane-wave PAW DFT, with a cutoff of 540 eV (around which the plane waves fade out), the Γ point alone, Gaussian smearing of 0.01 eV and a dipole correction. Each gas is one molecule in a box, at the same cutoff. Structures were converged on r²SCAN+rVV10's own forces, to 0.03 eV/Å unless a doubt says otherwise, by our optimiser, in which a learned potential only chooses the next point. Each energy is then a single point with a search for lower electronic states, magnetic ones included. The values in HSE06-D3(BJ), optB88-vdW, rev-vdW-DF2 and ωB97M-V are such single points on r²SCAN+rVV10's structures, and not those methods' own minima or saddles.", "search_for_reactions": "The sorts of reaction were chosen by rule, from the molecule's groups and the face's sites. Each was searched with the potential PET-MAD (PET-MAD-S 1.6, learned from r²SCAN without spin), with D3(BJ) added, from many conformers at a few sites of each kind, by climbing from half-made bonds and by driving them. DFT followed the likeliest paths of the likeliest sorts, going by their tops and by how firmly their products are held. A product is its own path's, and a lower one may lie at another site. A saddle has a negative curvature in DFT, and was followed down on both sides. No barrier was searched for between the layer and a path's own start. A lower path, or another reaction altogether, may exist.", "warnings": "The optimiser's points go through the program's interface for dynamics, which can warn of a trajectory's energy whenever the search jumps to an unrelated structure. A real change of electronic state at a given structure shows against its single point, and is then listed as a doubt.", "states": "All of these are r²SCAN+rVV10's, unless a key names another method. An atom's number is its place in the cell, and a bonded neighbour is any atom within about 1.3 times the sum of the covalent radii, which at a saddle can be a mere contact. Energies count from the surface before the step, with any arriving gas far away. An imaginary wavenumber is from DFT's curvature along a direction that the optimiser's model gave, so its size is a lower limit. A slab's gap and edges are those of the whole thin slab at its k-points, surface states and underside included, so they aren't the material's own. Where a molecule has no bound empty level, its LUMO is a state of its box. The dipole is the whole cell's, and is positive where its positive end is on top. Positions are those of the molecule and the atoms that hold it, with the vacuum along +z."}, "known_errors": ["This method's transition states missed our check against measurements: r²SCAN+rVV10 put 18 of 19, mostly of small molecules on silicon and metals, lower against the gas than experiments do, and was off by 0.38 eV on average (76% of their mean size, or 3.7 decades in a rate at 250 °C), and rev-vdW-DF2 by 0.30 eV (59%). A second check judged r²SCAN+rVV10's mean errors by pass marks that we fixed beforehand. Its measurements are mostly of small molecules, and its desorptions mostly of weakly bound ones, near 200 K. The 55 free-energy barriers to desorption from metals were 22% off, mostly too high, which passes, but is no better than guessing one value for all (rev-vdW-DF2 was 30% off, mostly too low, and misses). Without Au and Ag r²SCAN+rVV10's error is 32%, which would miss. The 31 on bare oxides and graphite were 18% off, which passes (rev-vdW-DF2 was 29% off, and misses). The 20 prefactors of desorption were 1.5 decades off, mostly too high, which only just passes, but is no better than guessing one value for all. The 16 free-energy barriers to a first reaction on metals were 26% off, mostly too low, which misses (rev-vdW-DF2 was 26% off, mostly too low, and misses). The 14 free-energy barriers to a layer's decomposition on metals were 51% off, mostly too high, which misses, and is no better than guessing one value for all (rev-vdW-DF2 was 50% off, and misses). The worst was four times too high, in a perfect layer that left its fragments no free site, and 3 more layers gave no value. The 10 chances that a precursor reacts at a collision were 4.2 decades off, too high in 8, which misses, and is no better than guessing one value for all (rev-vdW-DF2 was 4.0 decades off, too high in 8, and misses). About half of those references are our estimates from the dose that saturates a face, whereas the calculation is for its best site. The 12 chances that H₂ or CH₄ reacts at a collision with a metal were 1.6 decades off, too high in 12, which passes (rev-vdW-DF2 was 1.0 decades off, too high in 10, and passes). The 43 full layers' densities were 27% off, which misses. On metals the outcome was right for 42 of 43 molecules that react on heating, and 18 of 27 that leave whole, which misses. Another 5 of its slowest cases hadn't ended. No rate was checked for a precursor of Mo, Ru or Hf, on a native oxide, or for any precursor on a layer.", "Outside the rates, energies are electronic ones, extrapolated to no smearing, with no zero-point, thermal or entropy terms and no spin–orbit coupling. They hold for this slab and coverage, and the slab's size wasn't varied for this case.", "The layer is one small, perfect patch, and its neighbours' rearranging adds noise to every energy. A molecule beside a gap, a step or an earlier loss may go much sooner. One that has made further bonds to the face or to its neighbours, which this layer leaves out, may go much later.", "These are calculated steps on ideal slabs, and no forecast of whether or where a film grows, even where the methods agree. A rule that we built on such steps called 22 of 50 published cases of selective deposition rightly (44%), where always saying “no selectivity” gets 25."], "doubts": ["This is one patch of 1.2 nm² of one glass, whose sites differ from each other and from other patches'.", "Some of these results are doubtful; see the notes after them."], "reactions": [{"sort": "leaving with a proton of the face's", "equation": "C₄H₁₀O₃P* + H* → BuPO₃H₂", "reacting_bonds": {"where_the_path's_search_began": "with the proton of an OH bonded to two Hf, for the first molecule that was tried", "bonds_to_form": ["H96–O141"], "bonds_to_break": ["O95–H96"], "bonds_free_to_break_or_stay": ["O139–Hf79", "O141–Hf62"]}, "outcome": "One saddle was found on the path.", "doubts": ["Some of these results are doubtful; see the notes after them."], "values": [{"quantity": "energy of the highest saddle, from the surface before it", "eV": {"HSE06-D3(BJ)": 0.81, "optB88-vdW": 0.68, "rev-vdW-DF2": 0.71, "ωB97M-V": 0.87}}, {"quantity": "reaction energy with all the products on the surface, from the surface before it"}, {"quantity": "reaction energy with the by-product in the gas, from the surface before it"}, {"quantity": "desorption energy of the by-product, which includes the surface's relaxation afterwards, with no barrier searched for"}], "states": [{"state": "the path's start", "is": "a minimum", "energy_eV": 0.06, "lengths_Å": {"H96–O141": 2.07, "O95–H96": 0.97, "O139–Hf79": 2.17, "O141–Hf62": 2.26}, "other_bonds_since_the_reactants": "O104–H133 formed, and O122–H133 parted"}, {"state": "the saddle", "is": "a saddle", "lengths_Å": {"H96–O141": 1.08, "O95–H96": 1.49, "O139–Hf79": 2.24, "O141–Hf62": 2.46}, "angles_deg": {"O95–H96–O141": 165, "Hf62–O141–H96": 106}, "imaginary_wavenumber_per_cm": 123, "bonded_neighbours_Å": {"Hf62": "O42 2.00, O61 2.02, O78 2.04, O80 2.11, O53 2.15, O54 2.25, O141 2.46", "Hf79": "O51 2.06, O78 2.09, O65 2.13, O53 2.16, O75 2.20, O139 2.24, O81 2.26", "O95": "H115 1.01, Hf71 2.19, Hf55 2.31", "H96": "O141 1.08", "O139": "P138 1.51, Hf79 2.24", "O141": "H96 1.08, P138 1.58, Hf62 2.46"}, "bader_charges_e": {"Hf62": 2.69, "Hf79": 2.74, "O95": -1.32, "H96": 0.67, "O139": -1.54, "O141": -1.5}, "gap_eV": {"r²SCAN+rVV10": 4.35, "HSE06-D3(BJ)": 5.48}, "dipole_e_Å": 0.03, "other_bonds_since_the_reactants": "O95–H115 and O104–H133 formed, and H115–O159 and O122–H133 parted"}, {"state": "the path's end", "is": "a minimum", "lengths_Å": {"H96–O141": 1.03, "O95–H96": 1.66, "O139–Hf79": 2.25, "O141–Hf62": 2.47}, "bonded_neighbours_Å": {"Hf62": "O42 2.00, O61 2.02, O78 2.04, O80 2.11, O53 2.15, O54 2.24, O141 2.47", "Hf79": "O51 2.05, O78 2.09, O65 2.13, O53 2.16, O75 2.20, O139 2.25, O81 2.26", "O95": "H115 1.00, Hf71 2.16, Hf55 2.26", "H96": "O141 1.03", "O139": "P138 1.50, Hf79 2.25", "O141": "H96 1.03, P138 1.59, Hf62 2.47"}, "bader_charges_e": {"Hf62": 2.69, "Hf79": 2.73, "O95": -1.32, "H96": 0.67, "O139": -1.54, "O141": -1.48}, "gap_eV": {"r²SCAN+rVV10": 4.36, "HSE06-D3(BJ)": 5.48}, "dipole_e_Å": 0.03, "other_bonds_since_the_reactants": "O95–H115 and O104–H133 formed, and H115–O159 and O122–H133 parted"}, {"state": "the surface after the step", "is": "a minimum", "bonded_neighbours_Å": {"Hf62": "O61 1.99, O42 1.99, O78 2.07, O80 2.10, O53 2.15, O54 2.18", "Hf79": "O65 2.02, O51 2.04, O78 2.07, O53 2.15, O75 2.15, O81 2.22", "O95": "H115 1.01, Hf71 2.07, Hf55 2.10"}, "bader_charges_e": {"Hf62": 2.66, "Hf79": 2.67, "O95": -1.31}, "gap_eV": {"r²SCAN+rVV10": 4.28, "HSE06-D3(BJ)": 5.41}, "band_edges_from_the_vacuum_eV": {"r²SCAN+rVV10": {"highest_filled": -6.67, "lowest_empty": -2.39}, "HSE06-D3(BJ)": {"highest_filled": -7.42, "lowest_empty": -2.01}}, "dipole_e_Å": -0.21, "other_bonds_since_the_reactants": "O95–H115 and O104–H133 formed, and H115–O159 and O122–H133 parted"}, {"state": "the leaving gas", "is": "a molecule of PC₄H₁₁O₃", "lengths_Å": {"H96–O141": 0.96}, "bonded_neighbours_Å": {"H96": "O141 0.96", "O139": "P138 1.47", "O141": "H96 0.96, P138 1.60"}, "bader_charges_e": {"H96": 0.61, "O139": -1.54, "O141": -1.39}, "homo_lumo_gap_eV": {"r²SCAN+rVV10": 6.68, "HSE06-D3(BJ)": 7.21}}], "positions_Å": {"the saddle": "O42 10.33 5.02 12.60; O51 14.79 2.69 15.75; O53 11.01 3.12 14.20; O54 11.44 6.84 13.90; Hf55 16.01 4.40 16.10; O61 8.22 4.83 14.51; Hf62 10.22 5.09 14.60; O65 13.17 3.76 13.21; Hf71 7.44 6.66 15.37; O75 12.64 1.13 15.03; O78 11.89 5.07 15.78; Hf79 12.88 3.30 15.26; O80 9.53 6.79 15.63; O81 14.31 5.05 15.08; O95 7.10 4.99 16.75; H96 8.38 4.22 16.73; H115 7.10 5.30 17.71; C134 6.43 3.37 21.04; C135 7.94 3.41 20.88; C136 8.35 2.94 19.49; C137 9.82 3.22 19.16; P138 10.18 2.84 17.46; O139 11.63 2.82 17.06; O140 9.51 1.42 17.24; O141 9.40 3.90 16.59; H142 5.97 4.10 20.37; H143 6.03 2.38 20.80; H144 6.12 3.61 22.06; H145 8.43 2.78 21.64; H146 8.30 4.43 21.03; H147 8.15 1.87 19.38; H148 7.71 3.44 18.76; H149 10.04 4.29 19.30; H150 10.50 2.65 19.80; H151 10.01 0.75 16.68", "the surface after the step": "O42 10.30 5.03 12.58; O51 14.81 2.75 15.64; O53 11.00 3.14 14.15; O54 11.47 6.79 13.90; Hf55 15.96 4.52 16.11; O61 8.30 4.70 14.67; Hf62 10.24 5.11 14.56; O65 13.20 3.79 13.14; Hf71 7.41 6.63 15.44; O75 12.60 1.20 15.10; O78 11.84 4.91 15.85; Hf79 12.93 3.33 15.09; O80 9.53 6.79 15.60; O81 14.25 5.12 15.02; O95 6.82 5.14 16.75; H115 7.10 5.27 17.71"}, "notes_on_the_results": {"doubts": ["Its top has no imaginary vibration among the atoms that were moved, so it's very flat, or needs more of the face to move.", "By the path's start, O122–H133 parted too. The energies include that.", "By the path's end, H115–O159 parted too. The energies include that.", "By the surface after the step, O104–H133 formed too. The energies include that."]}}, {"sort": "loss of its tail with a proton of the face's", "equation": "C₄H₁₀O₃P* + H* → C₄H₁₀ + HO₃P*", "reacting_bonds": {"where_the_path's_search_began": "with the proton of an OH bonded to two Hf, for the first molecule that was tried", "bonds_to_form": ["H93–C137"], "bonds_to_break": ["P138–C137", "O72–H93"], "pairs_that_the_search_drew_together": ["P138–O72"]}, "outcome": "One saddle was found on the path.", "doubts": ["Some of these results are doubtful; see the notes after them."], "values": [{"quantity": "energy of the highest saddle, from the surface before it", "eV": {"r²SCAN+rVV10": 3.62, "HSE06-D3(BJ)": 3.73, "optB88-vdW": 3.36, "rev-vdW-DF2": 3.33, "ωB97M-V": 3.95}, "agreement": "The slab's 5 methods with dispersion agree on the sign, and span 0.62 eV, or 17% of r²SCAN+rVV10's value."}, {"quantity": "reaction energy with all the products on the surface, from the surface before it"}, {"quantity": "reaction energy with the by-product in the gas, from the surface before it"}, {"quantity": "desorption energy of the by-product, which includes the surface's relaxation afterwards, with no barrier searched for"}], "states": [{"state": "the saddle", "is": "a saddle", "energy_eV": 3.62, "lengths_Å": {"H93–C137": 1.26, "P138–C137": 2.1, "O72–H93": 1.47, "P138–O72": 2.91}, "angles_deg": {"P138–C137–H93": 67, "O72–H93–C137": 168}, "imaginary_wavenumber_per_cm": 581, "bonded_neighbours_Å": {"O72": "H151 0.97, H96 1.01", "H93": "C137 1.26", "C137": "H149 1.09, H150 1.09, H93 1.26, C136 1.57, P138 2.10", "P138": "O141 1.50, O140 1.51, O139 1.52, C137 2.10"}, "bader_charges_e": {"O72": -1.2, "H93": 0.38, "C137": -0.46, "P138": 3.55}, "gap_eV": {"r²SCAN+rVV10": 4.25, "HSE06-D3(BJ)": 5.38}, "dipole_e_Å": 0.4, "other_bonds_since_the_reactants": "O72–H96, O72–H151 and Hf73–O140 formed, and Hf55–O72, O72–Hf74, O95–H96 and O140–H151 parted"}, {"state": "the path's end", "is": "a minimum", "energy_eV": 2.53, "lengths_Å": {"H93–C137": 1.1, "P138–C137": 3.31, "O72–H93": 4.01, "P138–O72": 3.83}, "bonded_neighbours_Å": {"O72": "H151 0.97, H96 0.99, Hf74 2.40", "H93": "C137 1.10", "C137": "H150 1.09, H93 1.10, H149 1.10, C136 1.52", "P138": "O141 1.48, O140 1.48, O139 1.49"}, "bader_charges_e": {"O72": -1.24, "H93": -0.02, "C137": 0.02, "P138": 3.64}, "gap_eV": {"r²SCAN+rVV10": 4.09, "HSE06-D3(BJ)": 5.21}, "dipole_e_Å": 0.11, "other_bonds_since_the_reactants": "O72–H96 and O72–H151 formed, and Hf55–O72, O95–H96 and O140–H151 parted"}, {"state": "the surface after the step", "is": "a minimum", "lengths_Å": {"P138–O72": 3.9}, "bonded_neighbours_Å": {"O72": "H151 0.97, H96 0.99, Hf74 2.39", "P138": "O140 1.48, O141 1.48, O139 1.50"}, "bader_charges_e": {"O72": -1.24, "P138": 3.63}, "gap_eV": {"r²SCAN+rVV10": 3.93, "HSE06-D3(BJ)": 5.03}, "band_edges_from_the_vacuum_eV": {"r²SCAN+rVV10": {"highest_filled": -6.14, "lowest_empty": -2.21}, "HSE06-D3(BJ)": {"highest_filled": -6.86, "lowest_empty": -1.84}}, "dipole_e_Å": 0.11, "other_bonds_since_the_reactants": "O72–H96 and O72–H151 formed, and Hf55–O72, O95–H96 and O140–H151 parted"}], "notes_on_the_results": {"doubts": ["By the path's start, O140–H151 parted too. The energies include that.", "By the path's end, O95–H96 parted too. The energies include that."]}}], "notes_on_the_results": {"doubts": ["The layer is crowded, in that its weakest molecule gains up to 0.8 eV less than a lone one in r²SCAN+rVV10. Any one molecule's loss can relieve that, so a fast loss may only thin the layer."]}, "run_times": ["r²SCAN+rVV10 relaxation, with the learned potential PET-MAD choosing the steps, 3 runs (150 to 169 atoms): 91 to 174 s each on 16 vCPUs (AMD EPYC).", "r²SCAN+rVV10 single point, with a search for lower electronic states, 11 runs (150 to 169 atoms): 142 to 593 s each on 16 vCPUs (AMD EPYC, Intel Xeon).", "search for the step's paths with the learned potential PET-MAD and D3(BJ), 2 runs (169 atoms): 8,261 to 8,392 s each on 32 vCPUs (AMD EPYC).", "r²SCAN+rVV10 search for saddles and their ends in the DFT code, with the learned potential PET-MAD choosing the steps, 2 runs (169 atoms): 1,490 to 1,618 s each on 16 vCPUs (AMD EPYC, Intel Xeon).", "r²SCAN+rVV10 relaxation of a molecule in the DFT code, with the learned potential PET-MAD choosing the steps, 2 runs (14 to 19 atoms): 38 to 39 s each on 8 vCPUs (AMD EPYC, Intel Xeon).", "r²SCAN+rVV10 single point of a molecule in the DFT code, with a search for lower electronic states, 2 runs (14 to 19 atoms): 26 to 33 s each on 8 vCPUs (AMD EPYC).", "rev-vdW-DF2 single point of a molecule in the DFT code, with a search for lower electronic states, 2 runs (14 to 19 atoms): 17 to 51 s each on 8 vCPUs (AMD EPYC, Intel Xeon).", "optB88-vdW single point of a molecule in the DFT code, with a search for lower electronic states, 2 runs (14 to 19 atoms): 27 to 31 s each on 8 vCPUs (AMD EPYC, Intel Xeon).", "HSE06-D3(BJ) single point of a molecule in the DFT code, with a search for lower electronic states (19 atoms): 10 s on one H200.", "ωB97M-V single point of a molecule in the DFT code, with a search for lower electronic states (19 atoms): 12 s on one H200.", "rev-vdW-DF2 single point, with a search for lower electronic states (169 atoms): 94 s on 16 vCPUs (AMD EPYC).", "optB88-vdW single point, with a search for lower electronic states (169 atoms): 110 s on 16 vCPUs (AMD EPYC).", "HSE06-D3(BJ) single point, with a search for lower electronic states (169 atoms): 24 s on one H200.", "ωB97M-V single point, with a search for lower electronic states (169 atoms): 77 s on one H200.", "rev-vdW-DF2 single points on 3 structures in the DFT code, with a search for lower electronic states, 2 runs (169 atoms): 276 to 496 s each on 16 vCPUs (AMD EPYC, Intel Xeon).", "optB88-vdW single points on 3 structures in the DFT code, with a search for lower electronic states, 2 runs (169 atoms): 330 to 388 s each on 16 vCPUs (AMD EPYC).", "HSE06-D3(BJ) single points on 3 structures in the DFT code, with a search for lower electronic states, 2 runs (169 atoms): 60 s each on one H200.", "ωB97M-V single points on 3 structures in the DFT code, with a search for lower electronic states, 2 runs (169 atoms): 174 to 189 s each on one H200.", "HSE06-D3(BJ) single point of a molecule in the DFT code, with a search for lower electronic states (14 atoms): 34 s on 8 vCPUs (Intel Xeon).", "ωB97M-V single point of a molecule in the DFT code, with a search for lower electronic states (14 atoms): 109 s on 8 vCPUs (Intel Xeon).", "r²SCAN+rVV10 force constants by finite differences in the DFT code, 13 runs (150 to 169 atoms): 941 to 2,187 s each on 16 vCPUs (AMD EPYC, Intel Xeon).", "r²SCAN+rVV10 force constants by finite differences in the DFT code (19 atoms): 1,045 s on 8 vCPUs (Intel Xeon)."]}